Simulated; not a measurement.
{"series": "recombinative desorption, as the site changes (reaction: H* + H* → H₂(g); crystal: Si; face: (001)-2×1 in a cell of four dimers; cover of the other sites: none)", "what_changes": "the site", "about": "These values are gathered from the members' own records, and the series may have further members that aren't given here. A pair of members is compared in the methods that have both. The methods disagree on it if two put it in opposite orders, each by more than any stated margin, and it's otherwise too close to tell if one is within that margin. Signs are counted likewise. A percentage is null where the mean size is within the margin. Agreement between methods doesn't show that they're right.", "quantities": [{"quantity": "the barrier from the lowest earlier minimum on the surface to the saddle, in eV", "methods_and_checks": ["Plane-wave PAW DFT on slabs in the DFT code, with no zero-point terms. A learned potential proposed the structures, r²SCAN+rVV10 converged them, and any other method is a single point on those. This sort of step missed our check against measurements. Against 6 measured barriers to the desorption of H₂ from Si, Ge and diamond, and of HCl and HBr from Ge, with zero-point terms added and the lowest of our mechanisms for each, r²SCAN+rVV10 was off by 0.33 eV on average (15% of their mean size), and too high in 4. On the same structures the error was 0.34 eV (15%) in HSE06-D3(BJ), 0.43 eV (19%) in rev-vdW-DF2, 0.49 eV (21%) in RPBE. Of 8 differences over 0.3 eV between those cases, r²SCAN+rVV10 had the right sign in 8, and was off by 0.63 eV (39%) on average. Most of the references rest on desorption peaks with an assumed prefactor, and are uncertain by about 15%. The largest misses, on diamond, are each for one mechanism. RPBE has no dispersion term, so can put a state that dispersion binds, as it does a large adsorbed molecule, far too high. The methods' agreement is therefore also counted without it."], "members": [{"member": "at neighbouring atoms of two dimers in one row (Si–H and Si–H)", "note": "Its own record lists a doubt. In one of its states a bare dimer is flat, and the methods disagree on what that costs.", "r²SCAN+rVV10": 2.26, "HSE06-D3(BJ)": 2.23, "rev-vdW-DF2": 2.01, "RPBE": 2.06}, {"member": "at the two atoms of one dimer (Si–H and Si–H)", "r²SCAN+rVV10": 2.47, "HSE06-D3(BJ)": 2.44, "rev-vdW-DF2": 2.32, "RPBE": 2.32}], "agreement": {"margin": 0.03, "all methods but RPBE": {"on_each_member's_sign": {"agree": 2, "disagree": 0}, "on_each_pair's_order": {"agree": 1, "disagree": 0}}, "all methods": {"on_each_member's_sign": {"agree": 2, "disagree": 0}, "on_each_pair's_order": {"agree": 1, "disagree": 0}}, "HSE06-D3(BJ) against r²SCAN+rVV10": {"on_each_member's_sign": {"agree": 2, "disagree": 0}, "on_each_pair's_order": {"agree": 1, "disagree": 0}, "mean_difference": -0.03, "mean_absolute_difference_as_percent_of_the_mean_size": 1.3, "mean_absolute_difference_in_changes_between_members_as_percent_of_their_mean_size": 0.0}, "rev-vdW-DF2 against r²SCAN+rVV10": {"on_each_member's_sign": {"agree": 2, "disagree": 0}, "on_each_pair's_order": {"agree": 1, "disagree": 0}, "mean_difference": -0.2, "mean_absolute_difference_as_percent_of_the_mean_size": 8.5, "mean_absolute_difference_in_changes_between_members_as_percent_of_their_mean_size": 47.6}, "RPBE against r²SCAN+rVV10": {"on_each_member's_sign": {"agree": 2, "disagree": 0}, "on_each_pair's_order": {"agree": 1, "disagree": 0}, "mean_difference": -0.175, "mean_absolute_difference_as_percent_of_the_mean_size": 7.4, "mean_absolute_difference_in_changes_between_members_as_percent_of_their_mean_size": 23.8}}}, {"quantity": "the largest rise on the whole way from the reactants to the products, any desorption included, in eV", "methods_and_checks": ["Plane-wave PAW DFT on slabs in the DFT code, with no zero-point terms. A learned potential proposed the structures, r²SCAN+rVV10 converged them, and any other method is a single point on those. This sort of step missed our check against measurements. Against 6 measured barriers to the desorption of H₂ from Si, Ge and diamond, and of HCl and HBr from Ge, with zero-point terms added and the lowest of our mechanisms for each, r²SCAN+rVV10 was off by 0.33 eV on average (15% of their mean size), and too high in 4. On the same structures the error was 0.34 eV (15%) in HSE06-D3(BJ), 0.43 eV (19%) in rev-vdW-DF2, 0.49 eV (21%) in RPBE. Of 8 differences over 0.3 eV between those cases, r²SCAN+rVV10 had the right sign in 8, and was off by 0.63 eV (39%) on average. Most of the references rest on desorption peaks with an assumed prefactor, and are uncertain by about 15%. The largest misses, on diamond, are each for one mechanism. RPBE has no dispersion term, so can put a state that dispersion binds, as it does a large adsorbed molecule, far too high. The methods' agreement is therefore also counted without it."], "members": [{"member": "at neighbouring atoms of two dimers in one row (Si–H and Si–H)", "note": "Its own record lists a doubt. In one of its states a bare dimer is flat, and the methods disagree on what that costs.", "r²SCAN+rVV10": 2.26, "HSE06-D3(BJ)": 2.23, "rev-vdW-DF2": 2.01, "RPBE": 2.06}, {"member": "at the two atoms of one dimer (Si–H and Si–H)", "r²SCAN+rVV10": 2.47, "HSE06-D3(BJ)": 2.44, "rev-vdW-DF2": 2.32, "RPBE": 2.32}], "agreement": {"margin": 0.03, "all methods but RPBE": {"on_each_member's_sign": {"agree": 2, "disagree": 0}, "on_each_pair's_order": {"agree": 1, "disagree": 0}}, "all methods": {"on_each_member's_sign": {"agree": 2, "disagree": 0}, "on_each_pair's_order": {"agree": 1, "disagree": 0}}, "HSE06-D3(BJ) against r²SCAN+rVV10": {"on_each_member's_sign": {"agree": 2, "disagree": 0}, "on_each_pair's_order": {"agree": 1, "disagree": 0}, "mean_difference": -0.03, "mean_absolute_difference_as_percent_of_the_mean_size": 1.3, "mean_absolute_difference_in_changes_between_members_as_percent_of_their_mean_size": 0.0}, "rev-vdW-DF2 against r²SCAN+rVV10": {"on_each_member's_sign": {"agree": 2, "disagree": 0}, "on_each_pair's_order": {"agree": 1, "disagree": 0}, "mean_difference": -0.2, "mean_absolute_difference_as_percent_of_the_mean_size": 8.5, "mean_absolute_difference_in_changes_between_members_as_percent_of_their_mean_size": 47.6}, "RPBE against r²SCAN+rVV10": {"on_each_member's_sign": {"agree": 2, "disagree": 0}, "on_each_pair's_order": {"agree": 1, "disagree": 0}, "mean_difference": -0.175, "mean_absolute_difference_as_percent_of_the_mean_size": 7.4, "mean_absolute_difference_in_changes_between_members_as_percent_of_their_mean_size": 23.8}}}, {"quantity": "the reaction energy, in eV", "methods_and_checks": ["Plane-wave PAW DFT on slabs in the DFT code, with no zero-point terms. A learned potential proposed the structures, r²SCAN+rVV10 converged them, and any other method is a single point on those. This sort of step missed our check against measurements. Against 6 measured barriers to the desorption of H₂ from Si, Ge and diamond, and of HCl and HBr from Ge, with zero-point terms added and the lowest of our mechanisms for each, r²SCAN+rVV10 was off by 0.33 eV on average (15% of their mean size), and too high in 4. On the same structures the error was 0.34 eV (15%) in HSE06-D3(BJ), 0.43 eV (19%) in rev-vdW-DF2, 0.49 eV (21%) in RPBE. Of 8 differences over 0.3 eV between those cases, r²SCAN+rVV10 had the right sign in 8, and was off by 0.63 eV (39%) on average. Most of the references rest on desorption peaks with an assumed prefactor, and are uncertain by about 15%. The largest misses, on diamond, are each for one mechanism. RPBE has no dispersion term, so can put a state that dispersion binds, as it does a large adsorbed molecule, far too high. The methods' agreement is therefore also counted without it."], "members": [{"member": "at neighbouring atoms of two dimers in one row (Si–H and Si–H)", "note": "Its own record lists a doubt. In one of its states a bare dimer is flat, and the methods disagree on what that costs.", "r²SCAN+rVV10": 1.97, "HSE06-D3(BJ)": 1.86, "rev-vdW-DF2": 1.52, "RPBE": 1.38}, {"member": "at the two atoms of one dimer (Si–H and Si–H)", "r²SCAN+rVV10": 2.1, "HSE06-D3(BJ)": 2.05, "rev-vdW-DF2": 1.83, "RPBE": 1.68}], "agreement": {"margin": 0.03, "all methods but RPBE": {"on_each_member's_sign": {"agree": 2, "disagree": 0}, "on_each_pair's_order": {"agree": 1, "disagree": 0}}, "all methods": {"on_each_member's_sign": {"agree": 2, "disagree": 0}, "on_each_pair's_order": {"agree": 1, "disagree": 0}}, "HSE06-D3(BJ) against r²SCAN+rVV10": {"on_each_member's_sign": {"agree": 2, "disagree": 0}, "on_each_pair's_order": {"agree": 1, "disagree": 0}, "mean_difference": -0.08, "mean_absolute_difference_as_percent_of_the_mean_size": 3.9, "mean_absolute_difference_in_changes_between_members_as_percent_of_their_mean_size": 46.2}, "rev-vdW-DF2 against r²SCAN+rVV10": {"on_each_member's_sign": {"agree": 2, "disagree": 0}, "on_each_pair's_order": {"agree": 1, "disagree": 0}, "mean_difference": -0.36, "mean_absolute_difference_as_percent_of_the_mean_size": 17.7, "mean_absolute_difference_in_changes_between_members_as_percent_of_their_mean_size": 138.5}, "RPBE against r²SCAN+rVV10": {"on_each_member's_sign": {"agree": 2, "disagree": 0}, "on_each_pair's_order": {"agree": 1, "disagree": 0}, "mean_difference": -0.505, "mean_absolute_difference_as_percent_of_the_mean_size": 24.8, "mean_absolute_difference_in_changes_between_members_as_percent_of_their_mean_size": 130.8}}}]}